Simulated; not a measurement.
{"reaction": "TaCl4(NEt2) → TaCl4(NHEt) + C2H4", "what": "Loss of an alkene from NEt2 in tetrachloro(diethylamido)tantalum, in the gas", "ligands": {"NEt2": "diethylamido", "NHEt": "ethylamido"}, "about": "Each species is calculated as one uncharged molecule in vacuum, in its lowest form found, whatever its form in a real solid, liquid or vapour. Molecules are chosen to fill series, and some have never been made.", "series": ["Loss of an alkene from X in TaCl4X, in the gas", "Loss of an alkene from NEt2 in Ta(NEt2)Z4, in the gas"], "method": {"program": "The DFT code, in Gaussian basis sets, with all electrons and scalar relativity (X2C).", "structures": "Shapes, conformers and spins were searched with the learned potential OrbMol-v2. The lowest few of each spin were then relaxed in PBE0-D3(BJ), which also gave the harmonic vibrations. That used x2c-TZVPPall on C and H, and the energies' basis on other atoms.", "energies": "Single points on those structures, each with a search for lower electronic states, in x2c-TZVPPall (quadruple zeta from K on) with added diffuse functions, and with no counterpoise correction. Open shells are unrestricted, and so is a singlet where that lowers it. Each species has the spin that is lowest in ωB97M-V, which is the main method. ωB97M(2) is a double hybrid.", "CCSD(T)": "On restricted Hartree–Fock orbitals, in x2c-TZVPPall, plus MP2's change on going to x2c-QZVPPall with added diffuse functions. Hf to Hg instead have cc-pwCVTZ-PP and cc-pwCVQZ-PP, with core potentials. The valence is correlated, with any shells just under it, and the rest is frozen. It isn't extrapolated to a complete basis.", "thermal_terms": "An ideal gas at 1 bar, of rigid rotors with PBE0-D3(BJ)'s unscaled harmonic vibrations. The entropy of modes under about 100 cm⁻¹ is damped by Grimme's formula. Only one conformer counts, so entropies and free energies of floppy molecules are rough. All the methods share these terms, and the spin–orbit shift.", "charges_and_bond_orders": "Intrinsic charges and spin populations come from the DFT code's own form of intrinsic atomic orbitals, and bond orders are Wiberg–Mayer indices in similar orbitals.", "spin_orbit_coupling": "Its shift is that of self-consistent two-component PBE0, in a triple-zeta basis with spin–orbit core potentials on heavy atoms. A light degenerate radical has its first-order lowering instead, and a free F, Cl or Br atom has its hydride's shift plus that lowering (an atom's from the DFT code's built-in PBE atom)."}, "check_against_measurements": "This kind of step is unchecked, as the check had no such case. On 16 measured enthalpies of reductive elimination (of H2, CH4, SiH4 or a halogen, mostly from groups 13 and 14), ωB97M-V is off by a mean of 11 kJ/mol (3.7%), and passes the marks that were set beforehand.", "check_of_the_search": "Of 139 random reactions that were searched again, with 2.5 times the effort and other random starts, 0 of 263 species and 2 of 32 saddles came out over 4 kJ/mol lower. The largest fall in a barrier was 41 kJ/mol (13%). The reaction enthalpies moved by a mean of 0.1 kJ/mol (0.04%). That leaves out 1 whose repeat hadn't ended.", "products_less_reactants": {"enthalpy_at_298_K_kJ_per_mol": {"ωB97M-V": 81.3, "PBE0-D3(BJ)": 95.8, "r²SCAN-D4": 85.5, "ωB97M(2)": 87.0, "CCSD(T)": 80.6}, "agreement": "The 5 values agree on its sign. They span 15 kJ/mol, or 19% of ωB97M-V's.", "its_parts_kJ_per_mol": {"ωB97M-V electronic energy": 92.6, "spin–orbit shift": 0.2, "PBE0-D3(BJ) zero-point energy": -14.4, "heating to 298 K": 2.9}, "PBE0-D3(BJ)_entropy_at_298_K_J_per_mol_K": 173, "ωB97M-V_Gibbs_energy_at_1_bar_kJ_per_mol": {"298 K": 30, "500 K": -6, "700 K": -42}, "D3(BJ)_dispersion's_part_of_PBE0's_value_kJ_per_mol": 18.0}, "barrier": {"path": "One step, in the reactant's spin, in which a hydrogen moves from the alkyl group's second carbon to the ligand's donor atom, whose bond to that group breaks. No other mechanism was searched, and one may be faster.", "no_result": "The learned potential OrbMol-v2 found a saddle point, but neither PBE0-D3(BJ) nor ωB97M-V gave one from it that joins these reactants and products. That doesn't show that there is none."}, "species": [{"species": "TaCl4(NEt2)", "name": "tetrachloro(diethylamido)tantalum", "formula": "C4H10Cl4NTa", "spin": "singlet", "starts_relaxed": {"by the learned potential": 36, "by DFT, until clearly higher": 4}, "in_PBE0-D3(BJ)": {"bonds_to_the_centre": [{"ligand": "Cl", "count": 2, "distances_Å": {"Ta–Cl": 2.338}, "bond_order": 0.87, "relaxed_force_constant_N_per_m": 192, "ligand's_intrinsic_charge_e": -0.36}, {"ligand": "Cl", "count": 2, "distances_Å": {"Ta–Cl": 2.31}, "bond_order": 0.95, "relaxed_force_constant_N_per_m": 201, "ligand's_intrinsic_charge_e": -0.32}, {"ligand": "NEt2", "count": 1, "distances_Å": {"Ta–N": 1.896}, "bond_order": 1.26, "relaxed_force_constant_N_per_m": 452, "ligand's_intrinsic_charge_e": -0.01}], "angles_degrees": {"Cl–Ta–Cl": [87, 88, 141, 166], "Cl–Ta–N": [97, 109]}, "centre's_charge_e": {"intrinsic": 1.37, "Bader": 2.62}, "dipole_moment_D": 4.98, "highest_filled_level_eV": -7.91, "orbital_gap_eV": 5.02, "zero_point_energy_kJ_per_mol": 380.0, "entropy_at_298_K_J_per_mol_K": 521, "strongest_harmonic_infrared_bands_[cm⁻¹,km/mol]": [[354, 154], [383, 143], [934, 57], [1031, 67], [3143, 55]], "atoms_Å": "Ta 0.000 0.000 0.000; Cl -0.223 -1.907 1.335; Cl 0.218 1.511 -1.771; Cl -2.173 -0.341 -0.706; Cl 2.160 -0.693 -0.434; C -0.033 3.752 1.260; C -0.831 2.468 1.362; N 0.015 1.274 1.404; C 0.875 1.108 2.579; C 0.089 0.888 3.856; H 0.582 3.923 2.145; H -0.715 4.598 1.163; H 0.614 3.731 0.382; H -1.497 2.380 0.502; H -1.472 2.469 2.248; H 1.525 1.984 2.658; H 1.530 0.254 2.399; H -0.566 0.022 3.758; H 0.779 0.704 4.680; H -0.516 1.757 4.118"}}, {"species": "TaCl4(NHEt)", "name": "tetrachloro(ethylamido)tantalum", "formula": "C2H6Cl4NTa", "spin": "singlet", "starts_relaxed": {"by the learned potential": 32, "by DFT, until clearly higher": 2}, "in_PBE0-D3(BJ)": {"bonds_to_the_centre": [{"ligand": "Cl", "count": 2, "distances_Å": {"Ta–Cl": 2.292}, "bond_order": 0.96, "relaxed_force_constant_N_per_m": 235, "ligand's_intrinsic_charge_e": -0.31}, {"ligand": "Cl", "count": 1, "distances_Å": {"Ta–Cl": 2.317}, "bond_order": 0.94, "relaxed_force_constant_N_per_m": 217, "ligand's_intrinsic_charge_e": -0.31}, {"ligand": "Cl", "count": 1, "distances_Å": {"Ta–Cl": 2.33}, "bond_order": 0.91, "relaxed_force_constant_N_per_m": 207, "ligand's_intrinsic_charge_e": -0.34}, {"ligand": "NHEt", "count": 1, "distances_Å": {"Ta–N": 1.929}, "bond_order": 1.19, "relaxed_force_constant_N_per_m": 389, "ligand's_intrinsic_charge_e": -0.11}], "angles_degrees": {"Cl–Ta–Cl": [91, 125, 176], "Cl–Ta–N": [88, 117]}, "centre's_charge_e": {"intrinsic": 1.39, "Bader": 2.64}, "dipole_moment_D": 3.34, "highest_filled_level_eV": -8.21, "orbital_gap_eV": 4.99, "zero_point_energy_kJ_per_mol": 231.4, "entropy_at_298_K_J_per_mol_K": 474, "strongest_harmonic_infrared_bands_[cm⁻¹,km/mol]": [[361, 168], [392, 129], [540, 67], [1139, 149], [1385, 52]], "atoms_Å": "Ta 0.000 0.000 0.000; Cl -0.626 2.084 -0.721; Cl 2.221 0.656 0.096; Cl 0.082 -0.683 2.187; Cl -2.191 -0.772 -0.186; C 2.401 -2.854 -1.275; C 1.730 -1.707 -2.005; N 0.494 -1.285 -1.352; H 2.676 -2.552 -0.264; H 3.307 -3.159 -1.802; H 1.739 -3.720 -1.206; H 1.486 -1.996 -3.031; H 2.400 -0.851 -2.061; H -0.284 -1.868 -1.632"}}, {"species": "C2H4", "name": "ethylene", "formula": "C2H4", "smiles": "C=C", "spin": "singlet"}], "run_times": ["search over shapes, conformers and spins, with the learned potential OrbMol-v2, 3 runs (6 to 20 atoms): 14 to 228 s each on 4 vCPUs (AMD EPYC, Intel Xeon).", "PBE0-D3(BJ) relaxations and vibrations, in the DFT code (20 atoms): 522 s on 16 vCPUs (AMD EPYC).", "single points in four functionals, with PBE0's charges and bond orders, in the DFT code (20 atoms): 167 s on 16 vCPUs (AMD EPYC).", "PBE0-D3(BJ) relaxations and vibrations, in the DFT code (14 atoms): 568 s on 8 vCPUs (AMD EPYC).", "single points in four functionals, with PBE0's charges and bond orders, in the DFT code (14 atoms): 149 s on 8 vCPUs (AMD EPYC).", "PBE0-D3(BJ) relaxations and vibrations, in the DFT code (6 atoms): 10 s on 4 vCPUs (AMD EPYC).", "single points in four functionals, with PBE0's charges and bond orders, in the DFT code (6 atoms): 17 s on 4 vCPUs (AMD EPYC).", "PBE0 single points without and with spin–orbit coupling, in the DFT code, 2 runs (14 to 20 atoms): 24 to 48 s each on 8 vCPUs (AMD EPYC, Intel Xeon).", "CCSD(T) in a triple-zeta basis, and MP2 in a quadruple-zeta one, in the DFT code (20 atoms): 35 s on one H200.", "CCSD(T) in a triple-zeta basis, and MP2 in a quadruple-zeta one, in the DFT code (14 atoms): 268 s on 32 vCPUs (AMD EPYC).", "PBE0 single points without and with spin–orbit coupling, in the DFT code (6 atoms): 3 s on 4 vCPUs (AMD EPYC).", "CCSD(T) in a triple-zeta basis, and MP2 in a quadruple-zeta one, in the DFT code (6 atoms): 5 s on 4 vCPUs (AMD EPYC).", "search for the saddle point, with the learned potential OrbMol-v2 (20 atoms): 325 s on 4 vCPUs (Intel Xeon).", "PBE0-D3(BJ) saddle search and vibrations, in the DFT code (20 atoms): 736 s on 16 vCPUs (AMD EPYC).", "ωB97M-V saddle search, relaxations and vibrations, in the DFT code (20 atoms): 485 s on 16 vCPUs (AMD EPYC)."]}